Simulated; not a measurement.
{"formula": "CoPd3Al6", "space_group": "P3m1", "property": "relaxed structure and formation energy", "method": {"name": "r²SCAN", "program": "dft", "known_error": "On alloys and other crystals with few anions or none in our tests, it missed measured formation enthalpies by 0.05 eV per atom and volumes by 1.5% on average. Its competing phases and elements may have used any of our builds. Put on one zero, their energies agreed within 0.13 meV per atom in nine of ten, but about one magnetic run in fifty ended in another state."}, "notes": ["A learned potential took the relaxation's first steps, and DFT finished it. No distortion of lower symmetry was looked for, except any that an order of spins or orbitals brings, so the crystal may be unstable against one.", "The hull is built from a list of measured and predicted phases of these elements, in the same method. Most of those were relaxed by a learned potential and then loosely by DFT, which in a few left the potential's cell as it was.", "In our tests the cohesive energies of 22 transition metals missed by 0.4 eV per atom on average, and a compound carries its elements' errors in proportion.", "The states at the Fermi level are averaged over about 0.1 eV.", "A label such as Pd1 counts that element's sites, in the structure's order.", "The formation energy is relative to ferromagnetic fcc Co (lower in r²SCAN than its usual form), fcc Pd (ferromagnetic in r²SCAN, unlike the real metal; the moments lower that metal by about 10 meV per Pd atom) and fcc Al.", "Our list of phases has no other structure of this formula, so none was compared.", "r²SCAN puts the magnetic metals Cr, Fe and Co too low in energy beside many of their compounds, so one that has been made can seem unstable, most of all where that element is among its competing phases. In our tests, the formation energies of CoSb, Co₂P, Zr₂Co, HfCo₂, FeGe, FeSi and Cr₃Si lay about 0.1 to 0.2 eV per atom above measured ones, but those of Pt's alloys with Cr or Fe (CrPt₃, FePt, FePt₃ and Fe₃Pt) lay about as far below."], "structure": {"cell": {"a": 4.148, "c": 10.231}, "sites": [["Co", "1a", 0, 0, 0], ["Pd", "1a", 0, 0, 0.4964], ["Pd", "1b", "1/3", "2/3", 0.1508], ["Pd", "1b", "1/3", "2/3", 0.6561], ["Al", "1a", 0, 0, 0.2439], ["Al", "1a", 0, 0, 0.7664], ["Al", "1b", "1/3", "2/3", 0.3956], ["Al", "1b", "1/3", "2/3", 0.9041], ["Al", "1c", "2/3", "1/3", 0.0509], ["Al", "1c", "2/3", "1/3", 0.5772]], "relaxed_in": "r²SCAN", "before_relaxation": {"source": "a calculated one, made by putting other elements into a structure from the Materials Project or the Crystallography Open Database and relaxing it with the learned potential PET-OMat", "space_group": "P3m1", "cell": {"a": 4.181, "c": 10.306}, "sites": [["Co", "1a", 0, 0, 0], ["Pd", "1a", 0, 0, 0.4957], ["Pd", "1b", "1/3", "2/3", 0.1521], ["Pd", "1b", "1/3", "2/3", 0.6571], ["Al", "1a", 0, 0, 0.2443], ["Al", "1a", 0, 0, 0.766], ["Al", "1b", "1/3", "2/3", 0.3964], ["Al", "1b", "1/3", "2/3", 0.9049], ["Al", "1c", "2/3", "1/3", 0.0513], ["Al", "1c", "2/3", "1/3", 0.5782]]}}, "values": {"formation_energy_eV_per_atom": -0.684, "energy_above_hull_meV_per_atom": 39, "cohesive_energy_eV_per_atom": 4.54, "band_gap_eV": 0.0, "states_at_fermi_level_per_eV_per_atom": 0.31, "unenhanced_sommerfeld_coefficient_mJ_per_K2_per_mol_of_atoms": 0.73, "density_g_per_cm3": 5.88, "volume_Å3_per_atom": 15.25, "magnetic_order": "none", "dimensions_of_bonding": 3, "is_polar": true, "nearest_neighbours_Å": {"Co–Al": 2.39, "Pd–Al": 2.5}, "neighbours": {"Co": "8 Al at 2.39 to 2.59 Å and 3 Pd at 2.85 Å", "Pd1 and Pd3": "8 Al at 2.53 to 2.76 Å and 3 Pd at 2.90 Å", "Pd2": "8 Al at 2.50 to 2.60 Å and 3 Co at 2.85 Å", "Al1 and Al2": "1 Co at 2.39 to 2.49 Å, 4 Pd at 2.58 to 2.76 Å and 6 Al at 2.78 to 3.10 Å", "Al3": "5 Pd (1 at 2.50, 3 at 2.61 and 1 at 2.67 Å) and 6 Al (3 at 2.85 and 3 at 3.03 Å)", "Al4": "2 Pd at 2.52 and 2.54 Å, 3 Co at 2.59 Å and 6 Al (3 at 2.78 and 3 at 2.83 Å)", "Al5": "3 Co at 2.45 Å, 3 Pd at 2.60 Å and 6 Al (3 at 2.83 and 3 at 3.10 Å)", "Al6": "6 Pd at 2.53 Å and 6 Al (3 at 3.03 and 3 at 3.08 Å)"}, "lowest_mixture_of_other_formulas": [{"formula": "Pd2Al3", "space_group": "P-3m1", "share_of_atoms": 0.75, "formation_energy_eV_per_atom": -0.804, "structure_is_from": "the Materials Project"}, {"formula": "CoAl", "space_group": "Pm-3m", "share_of_atoms": 0.133, "formation_energy_eV_per_atom": -0.537, "structure_is_from": "the Materials Project"}, {"formula": "Co2Al5", "space_group": "P6_3/mmc", "share_of_atoms": 0.117, "formation_energy_eV_per_atom": -0.408, "structure_is_from": "the Materials Project"}], "energy_above_that_mixture_meV_per_atom": 39}, "notes_on_the_results": {"notes": ["No lower state came from starting with parallel or opposed spins."]}, "run_times": {"relaxation_and_ground_state": ["r²SCAN single point, 7 runs (10 atoms): from 10 s (243 k-points, light settings) to 20 s (576 k-points) on 4 vCPUs (AMD EPYC), summing to 1.8 min.", "r²SCAN single point, 3 runs (20 atoms, 144 k-points, spin-polarised, light settings): 10 to 38 s each on 16 vCPUs (AMD EPYC), summing to 79 s.", "r²SCAN relaxation (10 atoms, 243 k-points, 5 steps): 9 s on 16 vCPUs (AMD EPYC).", "r²SCAN single point with band energies (10 atoms, 400 k-points, bands at 192 k-points): 11 s on 16 vCPUs (AMD EPYC).", "Together these used 33 vCPU-minutes."]}}